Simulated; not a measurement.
{"formula": "TlBa6Te2I3", "space_group": "C2/m", "property": "relaxed structure and formation energy", "method": {"name": "r²SCAN+rVV10", "program": "dft"}, "notes": ["A learned potential took the relaxation's first steps, and DFT finished it. No distortion of lower symmetry was looked for, except any that an order of spins or orbitals brings, so the crystal may be unstable against one.", "The hull is built from a list of measured and predicted phases of these elements, in the same method. Most of those were relaxed by a learned potential and then loosely by DFT, which in a few left the potential's cell as it was.", "Without spin–orbit coupling, which lowers free atoms of Tl, Pb, Bi and Po, the cohesive energy is too high.", "The states at the Fermi level are averaged over about 0.1 eV.", "A label such as Ba1 counts that element's sites, in the structure's order.", "Our list of phases has no other structure of this formula, so none was compared."], "values": {"formation_energy_eV_per_atom": -1.609, "energy_above_hull_meV_per_atom": 16, "cohesive_energy_eV_per_atom": 3.7, "band_gap_eV": 0.0, "states_at_fermi_level_per_eV_per_atom": 0.36, "unenhanced_sommerfeld_coefficient_mJ_per_K2_per_mol_of_atoms": 0.85, "density_g_per_cm3": 5.2, "volume_Å3_per_atom": 44.27, "magnetic_order": "none", "formation_energy_with_spin_orbit_eV_per_atom": -1.617, "band_gap_with_spin_orbit_eV": 0.0, "states_at_fermi_level_with_spin_orbit_per_eV_per_atom": null, "dimensions_of_bonding": 3, "is_polar": false, "nearest_neighbours_Å": {"Tl–Ba": 3.36, "Ba–Te": 3.47, "Ba–I": 3.62}, "neighbours": {"Tl": "6 Ba (4 at 3.36 and 2 at 3.38 Å) [octahedron, angles 87 to 93°]", "Ba1": "1 Tl at 3.38 Å, 2 Te at 3.48 Å and 3 I at 3.69 Å", "Ba2": "1 Tl at 3.36 Å, 2 Te at 3.47 and 3.48 Å and 3 I (1 at 3.62, 1 at 3.63 and 1 at 3.64 Å)", "Te": "6 Ba (2 at 3.47 and 4 at 3.48 Å)", "I1": "6 Ba (4 at 3.63 and 2 at 3.69 Å)", "I2": "6 Ba (2 at 3.62, 2 at 3.64 and 2 at 3.69 Å)"}, "lowest_mixture_of_other_formulas": [{"formula": "TlBa5I4", "space_group": "I4/m", "share_of_atoms": 0.542, "formation_energy_eV_per_atom": -1.427, "structure_is_from": "Alexandria"}, {"formula": "Ba6Te5I", "space_group": "C2/m", "share_of_atoms": 0.4, "formation_energy_eV_per_atom": -2.051, "structure_is_from": "Alexandria"}, {"formula": "BaTl", "space_group": "Cmcm", "share_of_atoms": 0.058, "formation_energy_eV_per_atom": -0.551, "structure_is_by_analogy": true}], "energy_above_that_mixture_meV_per_atom": 16}, "structure": {"cell": {"a": 8.721, "b": 15.084, "c": 8.578, "beta": 109.67}, "sites": [["Tl", "2a", 0, 0, 0], ["Ba", "4i", 0.247, 0, 0.7693], ["Ba", "8j", 0.2367, 0.162, 0.2257], ["Te", "4g", 0, 0.3345, 0], ["I", "2d", 0, 0.5, 0.5], ["I", "4h", 0, 0.175, 0.5]], "relaxed_in": "r²SCAN+rVV10", "before_relaxation": {"source": "a calculated one from the Alexandria database", "space_group": "C2/m", "cell": {"a": 8.816, "b": 15.258, "c": 8.801, "beta": 109.42}, "sites": [["Tl", "2a", 0, 0, 0], ["Ba", "4i", 0.2491, 0, 0.7745], ["Ba", "8j", 0.2357, 0.1621, 0.2223], ["Te", "4g", 0, 0.3341, 0], ["I", "2d", 0, 0.5, 0.5], ["I", "4h", 0, 0.1743, 0.5]]}}, "notes_on_the_results": {"notes": ["The values with spin–orbit coupling rest on a further run, with no atom moved. All the others leave it out. The states vary steeply with energy near the Fermi level, so their average can be far from the density at that level itself.", "Through its 2 Te and 3 I, each Ba shares edges with 8 Ba, and corners with 9 Ba (Ba–Te/I–Ba 83 to 180°). That count leaves out Tl.", "The formation energy is relative to hcp Tl, bcc Ba, trigonal Te and solid I₂.", "No moments survive from a start with parallel spins."], "on_the_method": {"known_error": "On compounds with a large volume per atom in our tests, it missed measured formation enthalpies by 0.06 eV per atom and volumes by 1.7% on average. Its competing phases and elements may have used any of our builds. Put on one zero, their energies agreed within 0.13 meV per atom in nine of ten, but about one magnetic run in fifty ended in another state."}}, "run_times": {"relaxation_and_ground_state": ["The learned potential PET-MAD, first guess at the structure, which DFT may not use (12 atoms): 17 s on 4 vCPUs (Intel Xeon).", "r²SCAN+rVV10 single point, 3 runs (12 atoms): from 9 s (4×4×4 k-mesh, light settings) to 34 s (4×4×4 k-mesh, spin-polarised, light settings) on 16 vCPUs (Intel Xeon), summing to 57 s.", "r²SCAN+rVV10 relaxation, 3 runs (12 atoms): from 16 s (80 k-points, 5 steps) to 25 s (32 k-points, 6 steps) on 16 vCPUs, summing to 64 s.", "r²SCAN+rVV10 single point with band energies (12 atoms, 100 k-points, bands at 146 k-points): 32 s on 16 vCPUs (Intel Xeon).", "r²SCAN+rVV10 single point with density of states (12 atoms, 36 k-points, 288-point k-mesh for the density of states): 42 s on 16 vCPUs (Intel Xeon).", "r²SCAN+rVV10+SOC single point with density of states (12 atoms, 36 k-points, 288-point k-mesh for the density of states): 1.8 min on 16 vCPUs (Intel Xeon).", "Together these used 81 vCPU-minutes."]}}